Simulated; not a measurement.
{"property": "core-level binding energies and their shifts (XPS)", "surface": "bare Pt(111)", "species": "What this step leaves on the surface.", "step": "Dissociative adsorption, on bare Pt(111): Hf(NMe₂)₄ dissociates at its bond to NMe₂", "equation": "Hf(NMe₂)₄ → Hf(NMe₂)₃* + NMe₂*", "notation": "A star marks what is bound to the surface. NMe₂ is dimethylamido.", "molecules": ["Hf(NMe₂)₄, tetrakis(dimethylamido)hafnium (TDMAH)"], "structure_from": "r²SCAN+rVV10 in our DFT code relaxed it, after a search with a learned potential. In that functional the step's energy is -3.85 eV, where a negative one is downhill. That doesn't show that the step occurs, and the product may have lower forms.", "series": ["Core levels after a step on several surfaces: Hf(NMe₂)₄ dissociates at its bond to NMe₂, changing the surface", "Core levels after a step on bare Pt(111): M(NMe₂)₄ dissociates at its bond to NMe₂, changing the central atom M", "Core levels after a step on bare Pt(111): HfL₄ dissociates at its bond to L, changing the ligand L"], "slab": "The slab was cut from the bulk crystal, with 4 atomic layers. The lowest 2 are held at the bulk's places. Here its cell has 64 Pt, Hf, 8 C, 4 N and 24 H in all, on 1.07 nm², which makes 0.94 of the added species per nm².", "definition": "A binding energy is the energy that takes one electron out of that atom's core shell, with the other electrons relaxed and the nuclei held, as in the main line of an X-ray photoelectron spectrum (XPS). It counts from the Fermi level. For a shift from a gas, the clean face's work function is added. A shift is this line less the other, so that a positive one is a higher binding energy. Its initial-state part is the change in the depth of the shell's Kohn–Sham level without a hole, and its final-state part is the rest, which is negative where the hole is better screened. Satellites, multiplets and vibrations are left out.", "method": "Plane-wave PAW DFT in VASP 6.6.1, in r²SCAN, RPBE and PBEsol, all on that one structure, with a cutoff of 450 eV, real-space projectors, Gaussian smearing of 0.15 eV, a Γ-centred 3×3 mesh, and the Coulomb kernel cut off across the vacuum. The PAW files are Pt, Hf_sv_GW, C, N_GW and H. Each energy is the difference of two self-consistent total energies, with and without the hole (ΔSCF). The hole is spherical and has no spin, and the rest of the core is frozen. The runs have no spin. The electron goes to the Fermi level. Our own classical correction, for a charge and its mirror image with the calculated dipole, takes out the repulsion of the hole's periodic images. Charges are Bader's, from critic2, and count the hole's own. They're only a rough guide to a shift, since a hole makes its atom's basin swell, and the border between two atoms of one element moves easily. So a species' gain of Bader electrons overstates what the hole draws from the slab, most of all where its atom is bonded to the surface. A bond here is a distance within about 0.4 Å of the sum of two covalent radii.", "scale": "The calculation gives only differences, so each functional is made to match one measured line of each element, which no shift depends on: Hf 4f7/2 at 14.2 eV from the Fermi level in hafnium (as given by the X-Ray Data Booklet); N 1s at 405.52 eV in NH3 gas (as given by Jana and Herbert, 2023); C 1s at 290.84 eV in CH4 gas (as given by Wang and Chong, 2025); Pt 4f7/2 at 71.07 eV from the Fermi level in platinum (as given by NIST Technical Note 1289).", "known_errors": "Our lab check was on faces of metals, clean and with atoms or small molecules. r²SCAN missed 19 measured shifts of the substrate's own top atoms by 0.07 eV on average, or 20% of their mean size (RPBE by 0.06 eV and PBEsol by 0.06 eV), and by 0.1 at most, and had the right sign in 15 of the 15 of 0.2 eV or more. It missed 34 binding energies by 0.20 eV on average, or 0.05% (RPBE by 0.26 eV and PBEsol by 0.27 eV), and by 0.7 at most. In a change of those from one species or surface to another it missed by 0.29 eV, or 23% of the changes' mean size. That met our own marks. It had no case like this one, with such a species on this sort of substrate, so these values' errors may be larger. A transition metal's own line in a compound is less sure: r²SCAN missed 6 measured shifts of Ti, Cr, Fe and Co between gases by 0.45 eV on average, or 18% (HSE06 by 0.30 eV). The scale of Hf is set in a metallic crystal, and carries over to other materials less well. On such scales r²SCAN's binding energies of gases were off from measurements by -0.1 to +0.1 eV for Sn, -1.2 to -0.3 eV for Ti, -1.1 to -0.3 eV for Cr, +0.3 to +0.4 eV for Fe and +0.2 to +0.9 eV for Co (at most 0.3%), and no other element was tested. A distance between such a line and another element's has that error too, and shifts between like compounds should be surer. On the molecules by which we chose the PAW files, r²SCAN's shifts differed on average from those of all-electron PySCF, whose whole core relaxes, by 0.04 eV for Hf (2%; 3 molecules; 0.25 eV in the final-state part alone), 0.04 eV for N (1%; 8 molecules; 0.02 eV in the final-state part alone), 0.05 eV for C (1%; 10 molecules; 0.03 eV in the final-state part alone) and 0.03 eV for Pt (2%; 3 molecules; 0.05 eV in the final-state part alone). In tests on Al, Cu or Ru, a line moved by 0.02 eV on average and 0.07 at most with the holes twice as far apart, at the same coverage (6 holes, in PBEsol); by 0.01 eV on average and 0.02 at most with a finer k-mesh (6 holes, in PBEsol); by 0.04 eV on average and 0.14 at most with a cutoff of 600 eV and exact projectors (6 holes, in r²SCAN). At the top of a tall species the holes' distance moved one by 0.11 eV. No thicker slab of a metal was tested. No shift of a surface species from a free molecule was checked against measurements, and such a one also has the error of the face's vacuum level. The lines are for this coverage, and include the field of the species in the other cells. In three PBEsol tests outside metals, a quarter of the coverage moved a line by 0.14 to 0.37 eV, or 14 to 27% of the species' change to the vacuum level. A line also depends on its structure: bonds 0.02 Å shorter moved one molecule's Hf 4f by 0.22 eV.", "doubts_on_the_structure": ["The program warned of the electronic state or energy of the lowest product (unconfirmed nonmagnetic state)."], "substrate": {"about": "Its own lines are of a hole in a supercell of 64 atoms of the bulk crystal, at the slab's calculated lattice. The scales' crystals have lattices of their own, so even a pure metal's line can differ a little from the one that sets its scale.", "binding_energy_eV": {"Pt 4f7/2": {"r²SCAN": 71.06, "RPBE": 71.06, "PBEsol": 71.06}}, "clean_face's_work_function_eV": {"r²SCAN": 5.79, "RPBE": 5.53, "PBEsol": 5.84}, "work_function_with_the_species_in_r²SCAN_eV": 3.8}, "lines": [{"line": "Hf 4f7/2", "atom": "Hf1", "which_is": "Hf in C6H18HfN3, bonded to 3 N, and to 3 Pt of the surface", "atoms_like_it_with_itself": 1, "bond_lengths_ang": {"N": [2.03, 2.05, 2.19], "surface Pt": [2.68, 2.8, 3.43]}, "height_over_the_clean_face's_outermost_heavy_atom_ang": 2.4, "binding_energy_eV": {"r²SCAN": 15.03, "RPBE": 14.92, "PBEsol": 14.78}, "shifts": [{"from": "free Hf(NMe2)4's Hf bonded to 4 N", "eV": {"r²SCAN": 0.63, "RPBE": 0.44, "PBEsol": 0.7}, "initial-state_part_in_r²SCAN_eV": 2.69, "final-state_part_in_r²SCAN_eV": -2.06}], "in_r²SCAN": {"bader_charge_without_and_with_the_hole_e": [2.22, 2.11], "species'_gain_of_bader_electrons_with_the_hole": 0.87, "correction_for_the_hole's_images_already_included_eV": -0.02}}, {"line": "N 1s", "atom": "N2", "which_is": "N in C2H6N, bonded to 2 C, and to 2 Pt of the surface", "atoms_like_it_with_itself": 1, "bond_lengths_ang": {"C": [1.47, 1.47], "surface Pt": [2.09, 2.12]}, "height_over_the_clean_face's_outermost_heavy_atom_ang": 1.8, "binding_energy_eV": {"r²SCAN": 398.56, "RPBE": 398.64, "PBEsol": 398.82}, "shifts": [{"from": "free Hf(NMe2)4's N bonded to 2 C and Hf", "eV": {"r²SCAN": 1.39, "RPBE": 1.27, "PBEsol": 1.53}, "initial-state_part_in_r²SCAN_eV": 4.62, "final-state_part_in_r²SCAN_eV": -3.23}], "in_r²SCAN": {"bader_charge_without_and_with_the_hole_e": [-0.95, -1.07], "species'_gain_of_bader_electrons_with_the_hole": 0.83, "correction_for_the_hole's_images_already_included_eV": 0.0}}, {"line": "C 1s", "atom": "C3", "which_is": "C in C2H6N, bonded to 3 H and N", "atoms_like_it_with_itself": 2, "bond_lengths_ang": {"H": [1.09, 1.1, 1.1], "N": [1.47]}, "height_over_the_clean_face's_outermost_heavy_atom_ang": 2.7, "binding_energy_eV": {"r²SCAN": 284.84, "RPBE": 284.85, "PBEsol": 284.82}, "shifts": [{"from": "free Hf(NMe2)4's C bonded to 3 H and N (the mean of 8 such atoms, at 290.92 eV in r²SCAN, which lie from 290.85 to 290.98)", "eV": {"r²SCAN": -0.28, "RPBE": -0.46, "PBEsol": -0.24}, "initial-state_part_in_r²SCAN_eV": 2.11, "final-state_part_in_r²SCAN_eV": -2.39}], "in_r²SCAN": {"bader_charge_without_and_with_the_hole_e": [0.34, -0.78], "species'_gain_of_bader_electrons_with_the_hole": 0.62, "range_of_the_like_atoms'_initial-state_shifts_from_this_one_eV": [0.0, 0.12], "correction_for_the_hole's_images_already_included_eV": -0.02}}, {"line": "N 1s", "atom": "N4", "which_is": "N in C6H18HfN3, bonded to 2 C and Hf, and to Pt of the surface", "atoms_like_it_with_itself": 1, "bond_lengths_ang": {"C": [1.47, 1.47], "Hf": [2.19], "surface Pt": [2.15]}, "height_over_the_clean_face's_outermost_heavy_atom_ang": 2.4, "binding_energy_eV": {"r²SCAN": 398.31, "RPBE": 398.36, "PBEsol": 398.5}, "shifts": [{"from": "free Hf(NMe2)4's N bonded to 2 C and Hf", "eV": {"r²SCAN": 1.14, "RPBE": 0.99, "PBEsol": 1.21}, "initial-state_part_in_r²SCAN_eV": 3.77, "final-state_part_in_r²SCAN_eV": -2.63}], "in_r²SCAN": {"bader_charge_without_and_with_the_hole_e": [-1.14, -1.16], "species'_gain_of_bader_electrons_with_the_hole": 0.68, "correction_for_the_hole's_images_already_included_eV": -0.01}}, {"line": "N 1s", "atom": "N5", "which_is": "N in C6H18HfN3, bonded to 2 C and Hf", "atoms_like_it_with_itself": 2, "bond_lengths_ang": {"C": [1.45, 1.45], "Hf": [2.05]}, "height_over_the_clean_face's_outermost_heavy_atom_ang": 3.7, "binding_energy_eV": {"r²SCAN": 397.51, "RPBE": 397.56, "PBEsol": 397.69}, "shifts": [{"from": "free Hf(NMe2)4's N bonded to 2 C and Hf", "eV": {"r²SCAN": 0.34, "RPBE": 0.19, "PBEsol": 0.39}, "initial-state_part_in_r²SCAN_eV": 2.08, "final-state_part_in_r²SCAN_eV": -1.74}], "in_r²SCAN": {"bader_charge_without_and_with_the_hole_e": [-1.28, -1.19], "species'_gain_of_bader_electrons_with_the_hole": 0.6, "range_of_the_like_atoms'_initial-state_shifts_from_this_one_eV": [0.0, 0.08], "correction_for_the_hole's_images_already_included_eV": -0.09}}, {"line": "C 1s", "atom": "C6", "which_is": "C in C6H18HfN3, bonded to 3 H and N", "atoms_like_it_with_itself": 6, "bond_lengths_ang": {"H": [1.09, 1.1, 1.1], "N": [1.45]}, "height_over_the_clean_face's_outermost_heavy_atom_ang": 5.0, "doubt": "With a hole in every cell the work function is under 2 eV, so the species probably draws too many electrons. In one such test, putting the holes twice as far apart cut those by 30%, and the line by 0.11 eV. The hole draws much of an electron from the slab, although it lies over 4 Å above the surface. That state may be weak in a spectrum, whose main line would then lie higher.", "binding_energy_eV": {"r²SCAN": 285.63, "RPBE": 285.7, "PBEsol": 285.61}, "shifts": [{"from": "free Hf(NMe2)4's C bonded to 3 H and N (the mean of 8 such atoms, at 290.92 eV in r²SCAN, which lie from 290.85 to 290.98)", "eV": {"r²SCAN": 0.5, "RPBE": 0.39, "PBEsol": 0.56}, "initial-state_part_in_r²SCAN_eV": 1.88, "final-state_part_in_r²SCAN_eV": -1.38}], "in_r²SCAN": {"bader_charge_without_and_with_the_hole_e": [0.41, -0.74], "species'_gain_of_bader_electrons_with_the_hole": 0.59, "range_of_the_like_atoms'_initial-state_shifts_from_this_one_eV": [-0.3, 0.29], "correction_for_the_hole's_images_already_included_eV": -0.24}}, {"line": "Pt 4f7/2", "atom": "Pt7", "which_is": "surface Pt bonded to 9 Pt, and to N and Hf of the species", "atoms_like_it_with_itself": 1, "bond_lengths_ang": {"Pt": "2.76 to 3.04", "species N": [2.12], "species Hf": [3.43]}, "height_over_the_clean_face's_outermost_heavy_atom_ang": 0.3, "binding_energy_eV": {"r²SCAN": 71.33, "RPBE": 71.27, "PBEsol": 71.27}, "shifts": [{"from": "the substrate's own line", "eV": {"r²SCAN": 0.27, "RPBE": 0.2, "PBEsol": 0.21}, "initial-state_part_in_r²SCAN_eV": 0.1, "final-state_part_in_r²SCAN_eV": 0.17}], "in_r²SCAN": {"bader_charge_without_and_with_the_hole_e": [0.06, 0.1], "correction_for_the_hole's_images_already_included_eV": 0.0}}, {"line": "Pt 4f7/2", "atom": "Pt8", "which_is": "surface Pt bonded to 9 Pt, and to N of the species", "atoms_like_it_with_itself": 2, "bond_lengths_ang": {"Pt": "2.77 to 2.91", "species N": [2.09]}, "height_over_the_clean_face's_outermost_heavy_atom_ang": 0.1, "binding_energy_eV": {"r²SCAN": 71.42, "RPBE": 71.35, "PBEsol": 71.35}, "shifts": [{"from": "the substrate's own line", "eV": {"r²SCAN": 0.36, "RPBE": 0.29, "PBEsol": 0.29}, "initial-state_part_in_r²SCAN_eV": 0.18, "final-state_part_in_r²SCAN_eV": 0.18}], "in_r²SCAN": {"bader_charge_without_and_with_the_hole_e": [0.12, 0.14], "range_of_the_like_atoms'_initial-state_shifts_from_this_one_eV": [0.0, 0.1], "correction_for_the_hole's_images_already_included_eV": 0.0}}, {"line": "Pt 4f7/2", "atom": "Pt9", "which_is": "surface Pt bonded to 9 Pt, and to Hf of the species", "atoms_like_it_with_itself": 2, "bond_lengths_ang": {"Pt": "2.74 to 2.86", "species Hf": [2.8]}, "height_over_the_clean_face's_outermost_heavy_atom_ang": 0.1, "binding_energy_eV": {"r²SCAN": 70.99, "RPBE": 70.96, "PBEsol": 70.95}, "shifts": [{"from": "the substrate's own line", "eV": {"r²SCAN": -0.07, "RPBE": -0.11, "PBEsol": -0.12}, "initial-state_part_in_r²SCAN_eV": -0.32, "final-state_part_in_r²SCAN_eV": 0.25}], "in_r²SCAN": {"bader_charge_without_and_with_the_hole_e": [-0.26, -0.16], "correction_for_the_hole's_images_already_included_eV": 0.0}}], "agreement_of_the_functionals": {"shifts_whose_sign_they_agree_on": 8, "shifts_whose_sign_they_disagree_on": 0, "other_shifts_within_0.1_eV_of_zero_in_one_or_more": 1, "their_mean_span": "0.17 eV, or 30% of the shifts' mean size"}, "clean_face's_top_atoms'_binding_energies_in_r²SCAN_eV": ["Pt bonded to 9 Pt, 0.0 Å deep: 70.72", "Pt bonded to 12 Pt, 2.3 Å deep: 71.01"], "structure": {"about": "In Å, with z along the outward normal. The atoms with lines are numbered, and the rest of the species and the slab's nearest atoms follow.", "cell_ang": [[11.102, 0.0, 0.0], [-5.551, 9.615, 0.0], [0.0, 0.0, 23.0]], "atoms": ["Hf1 0.00 0.00 0.00", "N2 -3.20 -2.55 -0.62", "C3 -2.28 -3.24 0.29", "N4 1.82 1.21 -0.02", "N5 0.50 -1.48 1.33", "C6 -0.06 -1.70 2.65", "Pt7 -2.36 -1.31 -2.12", "Pt8 -3.79 -3.69 -2.27", "Pt9 -1.06 1.14 -2.33", "C -4.24 -1.96 0.23", "H -4.97 -1.37 -0.36", "H -4.79 -2.75 0.75", "H -3.77 -1.29 0.96", "H -1.88 -2.52 1.01", "H -1.44 -3.68 -0.25", "H -2.82 -4.03 0.82", "C -0.81 1.52 2.32", "N -1.39 1.01 1.09", "C -2.74 1.50 0.91", "H -1.40 1.22 3.20", "H 0.20 1.13 2.47", "H -0.76 2.62 2.31", "H -3.20 1.05 0.02", "H -2.76 2.59 0.77", "H -3.36 1.25 1.78", "C 1.50 -2.50 1.05", "H 1.95 -2.36 0.06", "H 1.05 -3.51 1.06", "H 2.30 -2.48 1.80", "H -0.90 -1.04 2.84", "H -0.42 -2.74 2.75", "H 0.69 -1.55 3.44", "C 3.04 0.58 0.53", "C 1.74 2.58 0.50", "H 3.15 -0.43 0.16", "H 3.93 1.16 0.24", "H 2.97 0.57 1.63", "H 0.81 3.06 0.18", "H 1.79 2.56 1.60", "H 2.58 3.18 0.13", "Pt 1.77 1.16 -2.16", "Pt -5.27 -1.23 -2.49", "Pt -0.94 -3.73 -2.47", "Pt -3.80 1.14 -2.41", "Pt -2.38 -6.09 -2.40", "Pt -5.22 -6.07 -2.39", "Pt 0.39 -1.32 -2.30", "Pt -7.98 -1.30 -2.41", "Pt -6.56 1.15 -2.41", "Pt -2.42 3.52 -2.38", "Pt -1.11 -0.51 -4.55", "Pt -3.83 -5.22 -4.59", "Pt 0.33 1.92 -4.61", "Pt 1.77 -3.70 -2.39", "Pt -6.60 -3.69 -2.40", "Pt -2.43 1.92 -4.68", "Pt -2.45 -2.87 -4.65", "Pt -5.22 -2.88 -4.67", "Pt -3.81 -0.48 -4.66"]}, "run_times": ["the ground state of a slab in VASP, in PBEsol and then RPBE and then r²SCAN (101 atoms): 3,198 s on 16 vCPUs (Intel Xeon).", "a core hole of a slab in VASP, in PBEsol and then RPBE and then r²SCAN, 9 runs (101 atoms): 1,855 to 3,534 s each on 16 vCPUs (AMD EPYC, Intel Xeon)."]}